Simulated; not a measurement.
{"formula": "K3ReO4", "space_group": "I-42m", "property": "Bader charges", "method": {"name": "r²SCAN, with Bader's analysis of the density", "program": "our DFT code", "known_error": "In our tests on over 100 crystals, our DFT code's and VASP's mean charges of an element differed by 0.01 e in the median, and by about 0.3 e at most, in perchlorates, where our DFT code's match a calculation with all the electrons."}, "notes": ["A Bader charge is not an oxidation state: in a salt it's usually smaller, and in an alloy it also counts how the atoms share the space.", "Our own script averages the atoms' charges, and gives any maximum of the density on a bond between two like atoms of a non-metal or metalloid to those atoms.", "The values leave out spin–orbit coupling.", "The remaining notes are on the crystal's structure and ground state.", "The gap in r²SCAN is typically 20 to 30% too narrow, by our tests."], "values": {"mean_charges_e": {"K": 0.85, "Re": 2.13, "O": -1.17}, "mean_basin_volumes_Å3": {"K": 19.8, "Re": 19.3, "O": 17.2}}, "structure": {"cell": {"a": 6.23, "c": 7.609}, "sites": [["K", "2a", 0, 0, 0], ["K", "4d", 0, 0.5, 0.25], ["Re", "2b", 0, 0, 0.5], ["O", "8i", 0.2008, 0.2008, 0.445]], "relaxed_in": "r²SCAN", "starting_structure": "a calculated one, made by putting other elements into a structure from the Materials Project or the Crystallography Open Database and relaxing it with the learned potential PET-OMat"}, "ground_state": {"method": "r²SCAN", "program": "our DFT code", "energy_above_hull_meV_per_atom": 8, "magnetic_order": "none"}, "run_times": {"this_property": ["Our DFT code, r²SCAN single point with Bader charges (8 atoms, 7×7×7 k-mesh): 17 s on 4 vCPUs (Intel Xeon)."]}}